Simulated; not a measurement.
{"formula": "BaIn4Sn2", "space_group": "P4_2/mnm", "property": "optical response and colour of a metal", "method": {"name": "r²SCAN", "program": "dft", "known_error": "In our tests on 21 metals, its reflectance near 633 nm missed the measured one by 4 percentage points in the median, but by 19 to 28 in copper, TiN and AuAl₂, and in an earlier test by 38 in VN."}, "notes": ["The spectrum is that of independent particles, without local fields or spin–orbit coupling. The free electrons' damping isn't calculated, but taken as 0.1 eV. The transitions between bands are smeared by 0.1 eV, and their lifetimes, which would smooth peaks and dips, are left out.", "A reflectance is a flat surface's at normal incidence, and the colour is that of its mirror reflection in daylight. They and ε are means over polarisations. The film is free-standing and has that mean ε, and the sunlight is AM1.5G. The sphere is far smaller than the wavelength, and a value for a range is a mean over photon energy.", "The lowest plasmon is taken as the first energy at which ε₁ rises through zero with an ε₂ under 2, or under 5 if that zero is sharp. The strongest peak of energy loss can lie far higher. Over 8 eV ε₁ often grazes zero, so the plasmon can be many eV wide, and another zero could have counted. Its energy hasn't been tested against measurement.", "The remaining notes are on the crystal's structure and ground state.", "r²SCAN puts grey tin, the reference for Sn, about 0.1 eV per atom too far below white tin, the metal (against the real difference in Mehl et al., arXiv:2010.07168). So a metal's formation energy can be about 0.1 eV too high for each Sn atom, as our fit to measured intermetallics also finds, with a wide scatter. That changes its energy above the hull only where elemental Sn is a competing phase."], "structure": {"cell": {"a": 9.265, "c": 4.943}, "sites": [["Ba", "2a", 0, 0, 0], ["In", "8i", 0.1524, 0.5839, 0], ["Sn", "4f", 0.2831, 0.2831, 0]], "relaxed_in": "r²SCAN", "starting_structure": "a calculated one from the Alexandria database"}, "values": {"unscreened_plasma_energy_of_free_electrons_eV": 4.16, "least_unscreened_plasma_energy_over_polarisations_eV": 3.67, "polarisation_of_plasmon_and_onset": "along c", "lowest_plasmon_eV": 10.74, "interband_onset_eV": null, "reflectance_percent": {"450 nm": 73, "550 nm": 75, "633 nm": 74, "650 nm": 74}, "permittivity_at_633_nm": {"ε1": -20, "ε2": 27}, "interband_ε2": {"0.5 eV": 135, "0.75 eV": 75, "1 eV": 59, "1.25 eV": 57, "1.5 eV": 49, "2 eV": 26, "3 eV": 9.4, "5 eV": 3.5}, "plasmonic_quality_−ε1/ε2_at_633_nm": 0.76, "colour_CIELAB": {"L*": 89, "a*": -1, "b*": 1, "C*": 2}, "sunlight_absorbed_by_an_opaque_piece_percent": 25, "daylight_through_a_10_nm_film_percent": 16, "width_of_hyperbolic_range_eV": 0.0, "absorption_of_a_small_sphere_in_water_um2_per_um3": {"400 to 700 nm": 11, "700 to 1350 nm": 2.5}, "mean_interband_ε2_from_800_to_2500_nm": 69}, "ground_state": {"method": "r²SCAN", "program": "dft", "energy_above_hull_meV_per_atom": 85, "magnetic_order": "none"}, "notes_on_the_results": {"notes": ["The free electrons' plasma energy is 4.16 eV (3.7 across c and 5.0 along c). The plasmon is given for light polarised along c, where the crystal conducts best. With the transitions between bands, the lowest plasmon lies at 10.74 eV, where that polarisation's ε₁ rises through zero and ε₂, with the free electrons' part, is 0.16.", "For light polarised along c, the ε₂ of the transitions between bands is already over 1 at 0.3 eV, the lowest energy that is looked at, so no onset is given. A clear window, in which it stays under 1 just above the plasmon, is looked for only where the plasmon lies under 5 eV.", "At 633 nm, depending on the polarisation, it reflects 73% across c and 76% along c, a contrast of 3 points.", "The absorption of a small sphere of it in water has no strong, clear peak between 0.5 and 5 eV, but rises to 120 μm² per μm³ by 5 eV. The sphere's plasmon needs ε₁ near −3.5 and a small ε₂.", "From 1.13 eV to 1.19 eV, ε₁ is negative for one polarisation and positive for another. But to count as hyperbolic it has to be larger in size than ε₂ in both, and no such range is 0.05 eV wide. Within that stretch it comes nearest at 1.16 eV, where ε is 0.41 + 57i across c and −33 + 59i along c."]}, "run_times": {"this_property": ["r²SCAN single point with independent-particle optics (14 atoms, 160 k-points, 80-point k-mesh for the optics, 216 bands, k·p interpolation between the k-points): 2.8 min on 4 vCPUs (Intel Xeon)."]}}